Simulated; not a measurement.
{"formula": "CuPt2S4", "space_group": "P2/m", "property": "self-trapping of a carrier as a small polaron", "of": {"carrier": "electron"}, "method": {"name": "r²SCAN supercell at one k-point, searched from several distortions in PBEsol, with the carrier's self-interaction avoided by taking its energy from an orbital of the distorted, neutral cell and its forces from a run with a twentieth of it", "program": "VASP 6.6.1, with our DFT code for the permittivities", "known_error": "In 34 cases in oxides and halides, of which only three were free holes, it agreed with measurement on whether a carrier traps itself."}, "notes": ["A starting distortion around a single atom was calculated for Pt and Cu, and for no other element.", "Only a few of the crystal's bonds and sites were distorted, so a trap elsewhere isn't ruled out.", "The values leave out spin–orbit coupling.", "The remaining notes are on the crystal's structure and ground state.", "r²SCAN puts Cu's and Ag's filled d levels too high, so such a compound's gap is typically 0.6 to 1.1 eV too narrow, and can close."], "structure": {"cell": {"a": 6.23, "b": 6.931, "c": 6.417, "beta": 115.22}, "sites": [["Cu", "2m", 0.1612, 0, 0.3577], ["Pt", "1b", 0, 0.5, 0], ["Pt", "1h", 0.5, 0.5, 0.5], ["Pt", "2j", 0.5, 0.2484, 0], ["S", "2m", 0.2468, 0, 0.755], ["S", "2n", 0.2366, 0.5, 0.783], ["S", "4o", 0.2834, 0.2676, 0.2308]], "relaxed_in": "r²SCAN", "starting_structure": "a calculated one from the Materials Project"}, "values": {"trapping_energy_eV": 0.0}, "ground_state": {"method": "r²SCAN", "program": "our DFT code", "energy_above_hull_meV_per_atom": 0, "magnetic_order": "none"}, "notes_on_the_results": {"notes": ["The supercell has 56 atoms, and its images lie 9.7 Å apart. In that cell, at one mean-value k-point, away from Γ, VASP relaxed two starting distortions with PBEsol, in which none bound the electron, and then the likeliest of them with r²SCAN. In r²SCAN, at that k-point, the undistorted cell's lowest empty orbital is 56% on Pt, 37% on S and 7% on Cu, counting only what lies within spheres about the atoms, which would miss much of it if it is s-like.", "No self-trapped electron was found. From the likeliest starting structure it spread too far to count as localised in both functionals, even when the forces that it exerts on the atoms were artificially increased. So the trapping energy is given as 0. A large polaron, wider than the cell, isn't ruled out."]}, "run_times": {"this_property": ["Our DFT code, r²SCAN single point (14 atoms, 40 k-points): 9 s on 4 vCPUs (AMD EPYC).", "Our DFT code, r²SCAN DFPT Γ-point phonons, permittivity and Born charges with their ground state (14 atoms, 168 k-points, further k-points of its own for the field's response): 4.8 min on 16 vCPUs (AMD EPYC)."]}}